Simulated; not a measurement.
{"formula": "Sr2NbN3", "space_group": "C2/c", "property": "point defect", "of": {"defect": "O on N's site", "site": ["N", "8f", 0.1669, 0.338, 0.3749]}, "method": {"name": "HSE06 supercell at one k-point, with the atoms held where r²SCAN left them after a search in PBEsol, and corrected for its size", "program": "VASP 6.6.1, with our DFT code for the band gap and the permittivities, and pydefect 0.10.1 for the correction"}, "notes": ["Only the nearest neighbours are listed, so longer bonds may be left out.", "The remaining notes are on the crystal's structure and ground state.", "The gap in r²SCAN is typically 20 to 30% too narrow, by our tests."], "caution": "Some of these results are doubtful; see the notes after them.", "values": {"host_band_gap_eV": 3.36, "stable_charges": [1, 0, -1], "transition_levels": [{"charges": "+1/0", "above_valence_band_eV": 2.67, "below_conduction_band_eV": 0.69}, {"charges": "0/-1", "above_valence_band_eV": 3.03, "below_conduction_band_eV": 0.33}]}, "structure": {"cell": {"a": 6.022, "b": 11.237, "c": 12.567, "beta": 92.53}, "sites": [["Sr", "8f", 0.2301, 0.1157, 0.4227], ["Sr", "8f", 0.2414, 0.2017, 0.8578], ["Nb", "8f", 0.2333, 0.4987, 0.3368], ["N", "4e", 0, 0.5874, 0.25], ["N", "4e", 0, 0.998, 0.25], ["N", "8f", 0.1669, 0.338, 0.3749], ["N", "8f", 0.2097, 0.0929, 0.0406]], "relaxed_in": "r²SCAN", "starting_structure": "a calculated one from the Materials Project"}, "ground_state": {"method": "r²SCAN", "program": "our DFT code", "energy_above_hull_meV_per_atom": 0, "magnetic_order": "none"}, "notes_on_the_results": {"notes": ["Charges from +1 to −1 were calculated, in a supercell of 72 atoms whose images lie 10.6 Å apart. There, at one mean-value k-point, away from Γ, VASP relaxed twelve defect structures with PBEsol, and then, with r²SCAN, the best at each charge that the defect held. A relaxation stops, often at its first step in the second functional, once it is predicted to gain under 4 meV more in the first or 8 meV in the second, and that gain is counted. One that runs out of steps may have up to 50 meV left. The size correction (after Kumagai and Oba) uses a static permittivity of 13.2 to 16.3 by axis. Of three sites it is on the one that is lowest at a charge of +1, by 0.92 and 0.95 eV in PBEsol. Its other charges were started only there, and on another site its levels may differ. Of the four sites that N has, only three were calculated.", "VASP then ran HSE06 on four of the defect's structures and on the perfect cell, with the atoms held. Those are the states that were stable in r²SCAN or might become so, and the hybrid hasn't tested any other charge. The valence-band top is the perfect cell's highest level, moved by r²SCAN's step from its k-point to the true top, and the gap of 3.4 eV is HSE06's by our DFT code.", "As the Fermi level rises through the gap, the defect's charge goes from +1 to 0, then −1. (+1/0) lies 2.67 eV above the valence-band top and 0.69 eV below the conduction-band bottom. (0/−1) lies 3.03 eV above the valence-band top and 0.33 eV below the conduction-band bottom.", "Counting from the valence-band top, the study from r²SCAN's energies, in the same gap, has (+1/0) at 2.59 eV; (0/−1) unsettled at 3.02 eV. That study's energy at a charge of 0 isn't plain r²SCAN's, whose self-interaction tends to spread a carrier. The trapped electron's energy is taken from its orbital, as calculated in the same structure without that carrier. Not all of that study's levels are settled.", "At a charge of +1, it has 1 Nb at 1.97 Å and 3 Sr at 2.55 to 2.63 Å, where N had 1 Nb at 1.91 Å and 3 Sr at 2.59 to 2.64 Å. At a charge of 0, with one unpaired electron and 54% of the atoms' spin on one Nb, it has 1 Nb at 2.04 Å and 3 Sr at 2.48 to 2.64 Å, where N had 1 Nb at 1.91 Å and 3 Sr at 2.59 to 2.64 Å. At a charge of −1, it has 1 Nb at 2.08 Å and 3 Sr at 2.45 to 2.70 Å, where N had 1 Nb at 1.91 Å and 3 Sr at 2.59 to 2.64 Å, and lies 0.3 Å off the site.", "With self-interaction taken out, the study in r²SCAN traps an electron 0.77 eV from the conduction-band bottom, at a charge of 0. Methods can differ by half an eV or more on such a carrier, even on one structure.", "In the study in r²SCAN, the last electron at a charge of −1 is bound hardly more deeply, if at all, than one that traps itself in the perfect crystal, which gains perhaps 0.20 eV with its self-interaction avoided. So it may belong or pass to the host, and that charge may not be stable. HSE06 often makes so wide a gap too narrow, by a few tenths of an eV or, in the widest, by over 2 eV, so levels may lie further from one edge or both than is given, and one just inside the true gap may be missed.", "The remaining notes are on the crystal's structure and ground state.", "Learned potentials relaxed some other structures of this formula and put them higher, and DFT didn't calculate them, so one may still be lower."], "on_the_method": {"known_error": "Twenty donors' levels were 0.13 eV from measured ones on average, but the eight deeper than 0.1 eV were 0.3 off and the worst 1.2."}}, "run_times": {"this_property": ["Our DFT code, r²SCAN single point (24 atoms, 24 k-points): 12 s on 4 vCPUs (AMD EPYC).", "Our DFT code, HSE06 single point with band energies (24 atoms, 24 k-points, bands at 6 k-points): 3.8 min on 16 vCPUs (AMD EPYC).", "Our DFT code, r²SCAN single point with band energies (24 atoms, 50 k-points, bands at 4 k-points): 10 s on 16 vCPUs (AMD EPYC).", "Our DFT code, r²SCAN DFPT Γ-point phonons, permittivity and Born charges with their ground state (24 atoms, 40 k-points, further k-points of its own for the field's response): 2.0 min on 16 vCPUs (AMD EPYC).", "pydefect, finite-size charge corrections, 16 runs: 2 to 5 s each on 4 vCPUs (AMD EPYC), summing to 42 s.", "Its runs, timed or not, include those on the perfect crystal, and the semilocal search for the defect's structures."]}}